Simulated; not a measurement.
{"formula": "Co5RhPt6", "space_group": "Immm", "property": "Bader charges", "method": {"name": "r²SCAN, with Bader's analysis of the density", "program": "our DFT code", "known_error": "In our tests on over 100 crystals, our DFT code's and VASP's mean charges of an element differed by 0.01 e in the median, and by about 0.3 e at most, in perchlorates, where our DFT code's match a calculation with all the electrons."}, "notes": ["A Bader charge is not an oxidation state: in a salt it's usually smaller, and in an alloy it also counts how the atoms share the space.", "Our own script averages the atoms' charges, and gives any maximum of the density on a bond between two like atoms of a non-metal or metalloid to those atoms.", "Electrons between the atoms, as in an electride, count as an atom's unless the density has a maximum there.", "The values leave out spin–orbit coupling.", "The remaining notes are on the crystal's structure and ground state.", "The magnetic orders were compared without spin–orbit coupling, which is strong on Rh, and can change which is lowest.", "r²SCAN can give a metal moments that are too large, or that the real one lacks, and can choose the wrong order."], "structure": {"cell": {"a": 3.843, "b": 7.536, "c": 11.343}, "sites": [["Co", "2a", 0, 0, 0], ["Co", "4i", 0, 0, 0.3368], ["Co", "4j", 0.5, 0, 0.1719], ["Rh", "2d", 0.5, 0, 0.5], ["Pt", "4h", 0, 0.2608, 0.5], ["Pt", "8l", 0, 0.2428, 0.1679]], "relaxed_in": "r²SCAN", "starting_structure": "a calculated one from the Alexandria database"}, "values": {"mean_charges_e": {"Co": 0.62, "Rh": 0.05, "Pt": -0.52}, "mean_basin_volumes_Å3": {"Co": 10.0, "Rh": 14.0, "Pt": 16.7}}, "ground_state": {"method": "r²SCAN", "program": "our DFT code", "energy_above_hull_meV_per_atom": 0, "magnetic_order": "ferromagnetic"}, "run_times": {"this_property": ["Our DFT code, r²SCAN single point with Bader charges (12 atoms, 648 k-points, spin-polarised): 6.4 min on 16 vCPUs (AMD EPYC)."]}}